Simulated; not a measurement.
{"formula": "Mg3Pd7P2", "space_group": "Cmmm", "property": "electric field gradients and quadrupole couplings", "method": {"name": "r²SCAN", "program": "dft", "known_error": "In our tests on 74 crystals, 83 quadrupole couplings of various elements lay typically 10% from the measured ones, and within 25% four times in five, though small ones can be far off."}, "notes": ["The gradients are for atoms at rest. Vzz is the tensor's principal value of largest size. A coupling is the size of eQVzz/h, for the isotope's tabulated quadrupole moment Q (Stone, IAEA, INDC(NDS)-0833, 2021). A site's number counts its element's sites in the structure's order."], "caution": "Some of these results are doubtful; see the notes after them.", "structure": {"cell": {"a": 3.965, "b": 25.605, "c": 3.851}, "sites": [["Mg", "2a", 0, 0, 0], ["Mg", "4i", 0, 0.1906, 0], ["Pd", "2c", 0.5, 0, 0.5], ["Pd", "4i", 0, 0.42, 0], ["Pd", "4j", 0, 0.0809, 0.5], ["Pd", "4j", 0, 0.2834, 0.5], ["P", "4j", 0, 0.3704, 0.5]], "relaxed_in": "r²SCAN", "starting_structure": "a calculated one from the Alexandria database"}, "values": {"sites": {"Mg1": {"Vzz_1e21_V_per_m2": 0.13, "asymmetry": 0.26, "Vzz_axis": "along c", "isotope": "25Mg", "quadrupole_coupling_size_MHz": 0.618, "highest_NQR_line_MHz": 0.183}, "Mg2": {"Vzz_1e21_V_per_m2": 0.81, "asymmetry": 0.84, "Vzz_axis": "along b", "isotope": "25Mg", "quadrupole_coupling_size_MHz": 3.88, "highest_NQR_line_MHz": 1.05}, "Pd1": {"Vzz_1e21_V_per_m2": null}, "Pd2": {"Vzz_1e21_V_per_m2": null}, "Pd3": {"Vzz_1e21_V_per_m2": null}, "Pd4": {"Vzz_1e21_V_per_m2": null}, "P": {"Vzz_1e21_V_per_m2": -3.82, "asymmetry": 0.21}}}, "ground_state": {"method": "r²SCAN", "program": "dft", "energy_above_hull_meV_per_atom": 73, "magnetic_order": "none"}, "notes_on_the_results": {"notes": ["In 10²¹ V/m², Vzz comes out as −4.58 (asymmetry 0.39) at Pd1, +2.86 (asymmetry 0.09) at Pd2, +4.3 (asymmetry 0.10) at Pd3 and −6.17 (asymmetry 0.88) at Pd4. That isn't given as a value, since it's what is left of large parts that cancel, on which our codes have disagreed.", "At Mg1, a coarser mesh of k-points changes the gradient by 9%.", "At P, a coarser mesh of k-points may change the gradient by up to a quarter, or by 0.04 × 10²¹ V/m² where it is small.", "Where the asymmetry is near 1, Vzz's sign and axis say little."]}, "run_times": {"this_property": ["r²SCAN single point with electric field gradients (12 atoms, 1,040 k-points): 14 s on 16 vCPUs (AMD EPYC).", "r²SCAN single point with electric field gradients (12 atoms, 448 k-points): 85 s on 4 vCPUs (Intel Xeon).", "Together these used 9.4 vCPU-minutes."]}}